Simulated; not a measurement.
{"material": "amorphous Ti₀.₈Lu₀.₂O₁.₉ on GaN", "family": "amorphous insulators on GaN and silicon carbide", "design": {"channel": "GaN", "host": "Ti", "guest": "Lu", "share": 0.2, "nitrogen": 0}, "what": "one cell of amorphous Ti₀.₈Lu₀.₂O₁.₉", "formula": "Lu8Ti32O76", "method": "Quenched from the melt with the learned potential PET-MAD, which also gave the vibrations, and relaxed with its cell in r²SCAN (our DFT code). The gap with vibrations is from one snapshot, so its difference from the gap at rest is noisy. A gap is at Γ. It passes over one filled level for every 20 anions, and up to as many empty ones that are spread over fewer than ten atoms. Our DFT code is version 0.2.0, and VASP is version 6.6.1, in our patched build r10. PET-MAD gives forces in two ways, as the gradient of its energy and by a quicker direct prediction, which needn't agree with it. This cell was quenched with the gradient, and the glasses in the method's own check against measurements with the direct forces. The optical permittivity is from r²SCAN in VASP.", "check_against_measurements": {"summary": "Barriers for holes were compared with 18 photoemission values from three groups, mostly of simple oxides on GaN. A change of insulator within one group's values was 0.63 eV off, against 1.03 eV for predicting no change, but among the metal oxides alone it was hardly better than predicting no change. Barriers for electrons failed the same check (1.6 eV off, no better than no change), and oxynitrides, the interface's own dipole and the other properties are unchecked.", "properties": {"barrier for holes": {"bar": "missed, with an error in a change of 0.63 eV, where 0.5 was allowed and predicting no change gives 1.03", "least_change_taken_as_resolved": "0.65 eV"}}, "failed": {"barrier for electrons": "an error in a change of 1.63 eV, against a bar of 0.50 and 1.60 for predicting no change"}}, "known_limit": "Against 12 measured cases on GaN and SiC, ten of this method's conduction edges were within about 0.8 eV, as often high as low. MgO's was about 3 eV too low, and that of an oxide of Al and Ti 1.5 eV too high. So a change in the barrier for electrons between insulators was no better than predicting none.", "caveats": ["By our own rule, a cell is partly crystallised if its cations' strongest Bragg peak is over half a perfect crystal's. Glassy ones have 0.15 to 0.4 of it, and some lie between.", "The hybrid's gaps of these glasses can miss those of real films by about 2 eV either way. Silica's is 9.9 eV against a measured 8.9 (Afanas'ev and Stesmans, 2000), and MgO's barriers on GaN are 2.3 eV for holes and 0.1 for electrons, against a measured 1.2 and 2.8 (Supardan and colleagues, 2019)."], "quench_ps": 13.8, "partly_crystallised": false, "density_g_cm3": 4.569, "optical_permittivity_zz": 4.482, "gap_ev": {"r2scan": 3.403, "hse06": 4.649, "dielectric_dependent_pbe0": 5.151, "dielectric_dependent_pbe0_with_vibrations": 4.866}, "cations": {"Lu": {"anions_around": 6.75, "median_bond_angstrom": 2.266}, "Ti": {"anions_around": 5.5, "median_bond_angstrom": 1.927}}, "largest_force_left_ev_angstrom": 0.034, "structure_from_learned_potential": {"lattice_angstrom": [[11.471, 0.0, 0.0], [0.0, 11.471, 0.0], [0.0, 0.0, 11.471]], "sites_fractional": [["O", 0.4372, 0.4359, 0.6577], ["Ti", 0.524, 0.3315, 0.5778], ["O", 0.3285, 0.2845, 0.8931], ["Ti", 0.8168, 0.3116, 0.3382], ["Ti", 0.8547, 0.9481, 0.9498], ["O", 0.7294, 0.7317, 0.8235], ["O", 0.5704, 0.8302, 0.0632], ["Ti", 0.3892, 0.5745, 0.1882], ["Lu", 0.0326, 0.8505, 0.2099], ["O", 0.2311, 0.3666, 0.3237], ["O", 0.5897, 0.4409, 0.4625], ["O", 0.9291, 0.9556, 0.4862], ["O", 0.5128, 0.8774, 0.8368], ["O", 0.2965, 0.1875, 0.0851], ["Ti", 0.1541, 0.9816, 0.7944], ["O", 0.6903, 0.9646, 0.4544], ["O", 0.9328, 0.6736, 0.2579], ["Ti", 0.833, 0.9967, 0.3607], ["O", 0.0436, 0.0023, 0.6776], ["O", 0.9675, 0.5788, 0.0114], ["O", 0.643, 0.1983, 0.5668], ["Ti", 0.4767, 0.5793, 0.7153], ["O", 0.145, 0.8285, 0.3767], ["Ti", 0.7772, 0.2592, 0.6778], ["O", 0.4373, 0.4577, 0.2852], ["O", 0.3045, 0.148, 0.3163], ["Ti", 0.148, 0.4978, 0.3262], ["Lu", 0.1528, 0.6766, 0.7148], ["O", 0.0505, 0.2984, 0.5275], ["Ti", 0.9841, 0.4382, 0.5691], ["O", 0.9539, 0.2684, 0.2821], ["Lu", 0.3932, 0.8586, 0.6612], ["Ti", 0.912, 0.5513, 0.163], ["O", 0.6681, 0.3949, 0.6615], ["O", 0.7825, 0.8268, 0.6196], ["Ti", 0.6051, 0.0387, 0.5642], ["O", 0.7156, 0.0242, 0.6929], ["O", 0.8899, 0.1449, 0.6159], ["O", 0.5651, 0.3403, 0.976], ["O", 0.4472, 0.1027, 0.89], ["Ti", 0.178, 0.2371, 0.9881], ["O", 0.2036, 0.1852, 0.6641], ["Ti", 0.4583, 0.2263, 0.0086], ["O", 0.3042, 0.998, 0.7507], ["Ti", 0.0938, 0.8893, 0.5174], ["O", 0.6012, 0.625, 0.6109], ["Ti", 0.8675, 0.9806, 0.6458], ["Ti", 0.5316, 0.9735, 0.9656], ["O", 0.7524, 0.6371, 0.1345], ["O", 0.6547, 0.3062, 0.2908], ["O", 0.0668, 0.4909, 0.1853], ["O", 0.7416, 0.2188, 0.8221], ["Ti", 0.0663, 0.1547, 0.5872], ["Ti", 0.7196, 0.2909, 0.9655], ["O", 0.8261, 0.3866, 0.4825], ["O", 0.8078, 0.4139, 0.9438], ["O", 0.7788, 0.2276, 0.1113], ["O", 0.4283, 0.2796, 0.4486], ["O", 0.5748, 0.8719, 0.6349], ["Ti", 0.7058, 0.5058, 0.5495], ["O", 0.962, 0.0298, 0.2504], ["O", 0.8998, 0.3577, 0.7072], ["O", 0.4489, 0.0118, 0.5353], ["O", 0.0488, 0.5187, 0.4443], ["O", 0.7754, 0.1388, 0.3178], ["O", 0.0073, 0.7646, 0.6056], ["O", 0.5256, 0.5836, 0.8578], ["O", 0.4018, 0.7376, 0.218], ["O", 0.1093, 0.3893, 0.9512], ["Ti", 0.5085, 0.8824, 0.2054], ["Ti", 0.314, 0.7779, 0.3514], ["Ti", 0.2972, 0.0416, 0.1875], ["O", 0.1255, 0.7177, 0.0914], ["O", 0.8842, 0.915, 0.7961], ["O", 0.256, 0.6163, 0.3171], ["O", 0.0658, 0.2108, 0.0925], ["O", 0.1313, 0.8374, 0.8547], ["O", 0.8493, 0.5734, 0.6166], ["Lu", 0.6248, 0.4858, 0.2721], ["Ti", 0.8754, 0.7126, 0.6866], ["Ti", 0.7644, 0.7194, 0.2694], ["Ti", 0.3746, 0.298, 0.3003], ["O", 0.4158, 0.7669, 0.47], ["O", 0.9353, 0.8335, 0.0333], ["O", 0.3491, 0.677, 0.7063], ["O", 0.5975, 0.1282, 0.0349], ["O", 0.7186, 0.6237, 0.3957], ["O", 0.1602, 0.6099, 0.8964], ["O", 0.4164, 0.9779, 0.0866], ["O", 0.6156, 0.79, 0.2935], ["O", 0.1597, 0.1142, 0.8851], ["O", 0.6954, 0.9538, 0.9233], ["O", 0.9655, 0.6698, 0.813], ["Ti", 0.1474, 0.5263, 0.0314], ["Lu", 0.6258, 0.6655, 0.9854], ["Lu", 0.319, 0.1343, 0.5062], ["Ti", 0.6358, 0.1664, 0.1979], ["O", 0.9064, 0.0747, 0.0087], ["O", 0.5893, 0.0207, 0.2406], ["O", 0.4312, 0.208, 0.6646], ["O", 0.1414, 0.055, 0.4845], ["O", 0.211, 0.8422, 0.6088], ["O", 0.4815, 0.2402, 0.1798], ["O", 0.366, 0.9272, 0.2992], ["Ti", 0.3359, 0.1703, 0.7816], ["Lu", 0.9631, 0.4727, 0.8459], ["O", 0.5333, 0.5722, 0.1232], ["O", 0.8309, 0.8655, 0.2717], ["Lu", 0.6107, 0.7701, 0.4845], ["Ti", 0.6739, 0.8694, 0.7712], ["Ti", 0.0463, 0.7346, 0.9598], ["Ti", 0.9343, 0.1608, 0.1605], ["O", 0.1718, 0.9669, 0.1587], ["O", 0.8165, 0.4483, 0.2422], ["O", 0.0744, 0.5053, 0.6821], ["O", 0.2922, 0.5028, 0.0856]]}, "structure_after_r2scan": {"lattice_angstrom": [[11.455, -0.129, 0.025], [-0.129, 11.517, -0.098], [0.025, -0.098, 11.428]], "sites_fractional": [["O", 0.4372, 0.4364, 0.6548], ["Ti", 0.5241, 0.3304, 0.5786], ["O", 0.3308, 0.2855, 0.8976], ["Ti", 0.8185, 0.3153, 0.3356], ["Ti", 0.8546, 0.9439, 0.951], ["O", 0.7266, 0.7346, 0.8241], ["O", 0.5658, 0.83, 0.0591], ["Ti", 0.3905, 0.5718, 0.1906], ["Lu", 0.0321, 0.8523, 0.2109], ["O", 0.2277, 0.3618, 0.3205], ["O", 0.5916, 0.4379, 0.4625], ["O", 0.929, 0.9529, 0.4839], ["O", 0.5102, 0.8816, 0.8325], ["O", 0.2959, 0.1886, 0.0885], ["Ti", 0.1522, 0.9839, 0.7949], ["O", 0.6931, 0.9639, 0.4533], ["O", 0.9321, 0.6777, 0.2609], ["Ti", 0.8347, 0.999, 0.3587], ["O", 0.0438, 0.0017, 0.6766], ["O", 0.9705, 0.5796, 0.0113], ["O", 0.6439, 0.1961, 0.568], ["Ti", 0.4726, 0.581, 0.7144], ["O", 0.1434, 0.827, 0.3747], ["Ti", 0.7763, 0.2555, 0.6777], ["O", 0.4369, 0.4529, 0.2842], ["O", 0.3027, 0.1442, 0.3195], ["Ti", 0.1482, 0.4935, 0.3245], ["Lu", 0.151, 0.6803, 0.7138], ["O", 0.0512, 0.2974, 0.5282], ["Ti", 0.9845, 0.4357, 0.5669], ["O", 0.9567, 0.2749, 0.2806], ["Lu", 0.3932, 0.8599, 0.6624], ["Ti", 0.913, 0.5551, 0.1635], ["O", 0.669, 0.3938, 0.6626], ["O", 0.7808, 0.8256, 0.6203], ["Ti", 0.6069, 0.036, 0.564], ["O", 0.7164, 0.0234, 0.6936], ["O", 0.891, 0.1426, 0.6163], ["O", 0.5676, 0.3386, 0.9834], ["O", 0.4447, 0.1027, 0.892], ["Ti", 0.181, 0.2412, 0.9895], ["O", 0.204, 0.1874, 0.6657], ["Ti", 0.4582, 0.2239, 0.0131], ["O", 0.301, 0.0015, 0.7459], ["Ti", 0.0926, 0.8875, 0.5175], ["O", 0.5996, 0.6238, 0.6109], ["Ti", 0.8678, 0.9786, 0.644], ["Ti", 0.5321, 0.9741, 0.9659], ["O", 0.7559, 0.6404, 0.1298], ["O", 0.6561, 0.3048, 0.2896], ["O", 0.0671, 0.4947, 0.1839], ["O", 0.7392, 0.2182, 0.8225], ["Ti", 0.068, 0.1547, 0.5874], ["Ti", 0.7211, 0.2907, 0.9677], ["O", 0.8271, 0.3891, 0.4813], ["O", 0.81, 0.4137, 0.9454], ["O", 0.7817, 0.2272, 0.111], ["O", 0.425, 0.279, 0.4504], ["O", 0.5748, 0.8708, 0.6317], ["Ti", 0.7053, 0.5055, 0.5545], ["O", 0.9644, 0.0339, 0.2518], ["O", 0.8984, 0.3581, 0.7055], ["O", 0.4503, 0.0107, 0.5361], ["O", 0.0469, 0.5159, 0.441], ["O", 0.7785, 0.1407, 0.3169], ["O", 0.0053, 0.7669, 0.6078], ["O", 0.5212, 0.5847, 0.858], ["O", 0.3996, 0.7353, 0.2182], ["O", 0.11, 0.3909, 0.9497], ["Ti", 0.5068, 0.8807, 0.2054], ["Ti", 0.3119, 0.7761, 0.3526], ["Ti", 0.2983, 0.0404, 0.1875], ["O", 0.1267, 0.7214, 0.0942], ["O", 0.8826, 0.9148, 0.7953], ["O", 0.2584, 0.612, 0.322], ["O", 0.0668, 0.2134, 0.0923], ["O", 0.1307, 0.8397, 0.8535], ["O", 0.8491, 0.5748, 0.6184], ["Lu", 0.6247, 0.484, 0.2743], ["Ti", 0.873, 0.714, 0.6908], ["Ti", 0.7639, 0.7217, 0.2672], ["Ti", 0.3709, 0.2944, 0.3015], ["O", 0.4158, 0.7664, 0.4689], ["O", 0.937, 0.833, 0.0328], ["O", 0.3478, 0.6789, 0.7055], ["O", 0.5976, 0.1267, 0.0347], ["O", 0.7164, 0.6257, 0.3931], ["O", 0.1598, 0.6128, 0.895], ["O", 0.4157, 0.9768, 0.0864], ["O", 0.6146, 0.7903, 0.2908], ["O", 0.1597, 0.1161, 0.8869], ["O", 0.6952, 0.9531, 0.9235], ["O", 0.9639, 0.6701, 0.8149], ["Ti", 0.1479, 0.5288, 0.0298], ["Lu", 0.6243, 0.6667, 0.9862], ["Lu", 0.3207, 0.13, 0.5087], ["Ti", 0.6381, 0.1647, 0.1986], ["O", 0.9066, 0.0717, 0.0094], ["O", 0.5908, 0.0185, 0.2397], ["O", 0.4333, 0.2089, 0.667], ["O", 0.1419, 0.0531, 0.4852], ["O", 0.212, 0.8414, 0.6043], ["O", 0.4814, 0.2315, 0.1839], ["O", 0.3644, 0.9255, 0.298], ["Ti", 0.3375, 0.1709, 0.7842], ["Lu", 0.9661, 0.4736, 0.8444], ["O", 0.5358, 0.5728, 0.1274], ["O", 0.8305, 0.8689, 0.2657], ["Lu", 0.6098, 0.7669, 0.482], ["Ti", 0.6726, 0.8704, 0.7691], ["Ti", 0.0488, 0.735, 0.9613], ["Ti", 0.9357, 0.1621, 0.1616], ["O", 0.1707, 0.9684, 0.1551], ["O", 0.8166, 0.4511, 0.24], ["O", 0.0743, 0.508, 0.68], ["O", 0.2925, 0.5054, 0.0842]]}, "run_times": ["r²SCAN and HSE06 on the channel's crystal in our DFT code (4 atoms): 11 s on 16 vCPUs (Intel Xeon).", "melt and quench of the insulator on the channel with PET-MAD, 10 runs (293 atoms): 819 to 1,983 s each on 16 vCPUs (AMD EPYC, Intel Xeon).", "r²SCAN relaxation of the stack in our DFT code, 10 runs (383 atoms): 527 to 1,035 s each on 16 vCPUs (Intel Xeon).", "melt, quench and vibrations of the glass with PET-MAD, on its energy's gradient, 6 runs (116 atoms): 3,354 to 4,105 s each on 4 vCPUs (AMD EPYC).", "r²SCAN relaxation of the glass in our DFT code, 6 runs (116 atoms): 348 to 1,095 s each on 16 vCPUs (AMD EPYC, Intel Xeon).", "levels of the glass in our DFT code, once with HSE06 and twice with dielectric-dependent PBE0, 6 runs (116 atoms): 437 to 991 s each on 16 vCPUs (AMD EPYC, Intel Xeon)."]}